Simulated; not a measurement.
{"formula": "Zr3Fe8Sn", "space_group": "R3m", "property": "magnetic moments under pressure", "method": {"name": "r²SCAN, from cells of slightly less and more volume with the shape and atoms relaxed, at 0 K", "program": "dft", "known_error": "In our tests of r²SCAN on three strongly magnetic metals, the net moment's fall with pressure was within 12% of the measured one in two of them, but three times too small in YFe₂, and in 29 crystals whose d ln m/d ln V was 1 or more, another meta-GGA found no magnetic order in half, and typically differed by a factor of two in the rest."}, "notes": ["The values leave out spin–orbit coupling.", "The remaining notes are on the crystal's structure and ground state.", "r²SCAN puts the magnetic metals Cr, Fe and Co too low in energy beside many of their compounds, so one that has been made can seem unstable, most of all where that element is among its competing phases.", "r²SCAN can give a metal moments that are too large, or that the real one lacks, and can choose the wrong order."], "values": {"log_moment_slope_with_log_volume": 0.98, "hydrostatic_bulk_modulus_GPa": 143}, "structure": {"cell": {"a": 5.005, "c": 24.569}, "sites": [["Zr", "3a", 0, 0, 0], ["Zr", "3a", 0, 0, 0.1263], ["Zr", "3a", 0, 0, 0.503], ["Fe", "3a", 0, 0, 0.3137], ["Fe", "3a", 0, 0, 0.8135], ["Fe", "9b", 0.1663, 0.8337, 0.3974], ["Fe", "9b", 0.1675, 0.8325, 0.8963], ["Sn", "3a", 0, 0, 0.6269]], "relaxed_in": "r²SCAN", "starting_structure": "a calculated one from the Alexandria database"}, "ground_state": {"method": "r²SCAN", "program": "dft", "energy_above_hull_meV_per_atom": 36, "magnetic_order": "ferrimagnetic"}, "notes_on_the_results": {"notes": ["With 2% less and more volume (steps of 0.02 in ln V), and the shape and atoms relaxed, in the same magnetic order, the pressure changes by +2.98 and −2.74 GPa, which is a bulk modulus of 143 GPa. Each 1% of volume changes a by 0.33% and c by 0.35%.", "The integral of the spin density's size, which is 2.11 μB per atom, changes by −2.00% when squeezed and by +1.92% when stretched, so d ln m/d ln V is 0.98. The net moment changes by −0.125 and +0.107 μB per formula unit."]}, "run_times": {"this_property": ["r²SCAN relaxation in a fixed cell, 5 runs (12 atoms, 500 k-points, spin-polarised): from 14 s (1 step) to 52 s (3 steps) on 16 vCPUs, summing to 2.6 min."]}}